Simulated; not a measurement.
{"material": "I4/mmm TiAl₃(001) on P6₃/mmc RhTe(10-10)", "family": "joints between two conductors", "design": {"substrate": "RhTe", "film": "TiAl3", "fit": 1}, "method": "One abrupt interface between two stoichiometric slabs in vacuum, at 0 K, with the film strained to the substrate. Each crystal was relaxed beforehand in r²SCAN+rVV10 in VASP. The learned potential PET-MAD ranked its faces and endings, and with D3 chose the arrangement, and but for a ferromagnet set the film's thinning and inner displacements and each slab's far face, which DFT holds as they are. r²SCAN+rVV10 in our DFT code (PAW, 480 eV, dipole correction) relaxed up to 6 Å on each side of the interface, and the same atoms of each slab alone, for up to three pairs of endings. The values are those of the pair with the highest work of separation less what its two cuts cost in the potential.", "check_against_measurements": {"summary": "The works were compared with published values for 30 pairs. The 6 pairs of solid elements, whose values rest on estimated surface energies, were 0.27 J/m² off (root mean square), but the 24 of a metal on a carbide, nitride or boride, mostly measured as liquid drops and then raised by 28% (the median by which the solid metals' calculated surface energies exceed their liquids' measured surface tensions), were 1.3 J/m² too high on average, and their differences hardly beat predicting none (1.15 against 1.26 J/m²). The work functions of 41 faces, nearly all of elements, were 0.31 eV off, and 0.11 eV too low on average. Works between other compounds, and the distance, are unchecked. About a fifth of the library was added after this comparison: most of its magnets, ordered alloys and semimetals, every crystal of over 24 atoms, and those with Pr, Nd or a noble gas.", "properties": {"work of separation": {"bar": "missed, with an error in a change of 1.18 J/m², against a bar of 0.45 and 1.44 for predicting no change", "least_change_taken_as_resolved": "1.45 J/m²"}, "contact potential": {"bar": "missed, with an error in a change of 0.41 eV, against a bar of 0.30 and 0.82 for predicting no change", "least_change_taken_as_resolved": "0.45 eV"}}}, "known_limit": "Where a line on other endings gives only their values, their warnings weren't printed. Such an ending may have a field, charge in its bands, next to no gap or rearranged atoms, as about half of those in a test of junctions did.", "warnings": ["Nothing tests whether the two crystals would react, or whether this interface could be grown. Other faces, endings or oxygen contents can give very different values."], "caution": "Some of these results are doubtful; see the notes after them.", "substrate": {"formula": "RhTe", "space_group": "P6_3/mmc", "lattice_lengths_A": [4.006, 4.006, 5.693], "face": "(10-10)", "cells_in_the_ending": 1, "outer_planes_before_relaxing": "Te, Rh₂ at 1.2 Å, Te at 2.3 Å", "bare_work_function_eV": 4.8}, "film": {"formula": "TiAl3", "space_group": "I4/mmm", "lattice_lengths_A": [3.816, 3.816, 8.548], "face": "(001)", "cells_in_the_ending": 1, "outer_planes_before_relaxing": "TiAl, Al₂ at 2.1 Å", "bare_work_function_eV": 4.26}, "fit": "3 cells of TiAl₃(001) on 2 of RhTe(10-10), with [100] along [1-210], in 45.6 Å² and 68 atoms; the film is strained by +5.0% and −0.5% in the plane and −0.7% along its normal", "values": {"work_of_separation_J_per_m2": 2.99, "shortest_distance_across_A": 2.54, "contact_potential_eV": -0.55}, "standard_errors": {}, "definitions": {"work_of_separation_J_per_m2": "The energy to part the interface into two relaxed slabs, with the film still strained.", "shortest_distance_across_A": "The shortest distance between an atom of the substrate and one of the film.", "contact_potential_eV": "The film's work function less the substrate's, on the bare faces that join."}, "search": ["the learned potential PET-MAD, with D3's dispersion, relaxed 32 placings of 2 pairs of endings, and has a work of separation of 2.72 J/m² for this one", "RhTe ends, before relaxing and in one cell of its face, in Te, Rh₂ at 1.2 Å, Te at 2.3 Å", "TiAl₃ ends, before relaxing and in one cell of its face, in TiAl, Al₂ at 2.1 Å"], "other_endings": ["in the same DFT with TiAl₃ ending in Al₂, TiAl at 2.1 Å, which ranks 0.75 J/m² behind: contact potential −0.51 eV and work of separation 2.27 J/m²"], "bonding": "shortest distance across 2.54 Å (Al–Rh, the film's atom first); contacts within 1.17 times their covalent radii and 0.7 Å of both atoms' shortest: Al–Rh 17.5 per nm² at 2.54–2.70 Å, Ti–Rh 17.5 per nm² at 2.56–2.71 Å, Ti–Te 8.8 per nm² at 2.82–3.01 Å, Al–Te 8.8 per nm² at 2.93–2.94 Å", "structure": {"cell_A": [[4.006, 0.0, 0.0], [0.0, 11.387, 0.0], [0.0, 0.0, 38.4]], "symbols": "Te Rh Rh Te Te Rh Rh Te Te Rh Rh Te Te Rh Rh Te Te Rh Rh Te Te Rh Rh Te Te Rh Rh Te Te Rh Rh Te Al Al Ti Al Al Al Ti Al Al Al Ti Al Al Al Ti Al Al Al Ti Al Al Al Ti Al Al Al Ti Al Al Al Ti Al Al Al Ti Al", "substrate_atoms": 32, "positions_from_the_learned_potential_A": [[4.0, 1.42, 6.73], [2.0, 0.05, 7.97], [2.0, 2.79, 7.97], [4.0, 4.27, 8.93], [2.0, 1.42, 10.19], [4.01, 11.38, 11.28], [0.0, 2.85, 11.28], [2.0, 4.27, 12.45], [0.0, 1.42, 13.61], [2.0, 0.01, 14.77], [2.0, 2.88, 14.79], [0.0, 4.27, 16.01], [2.01, 1.45, 17.04], [2.01, 0.59, 19.5], [0.01, 2.66, 18.33], [2.01, 4.27, 19.18], [4.0, 7.11, 6.73], [2.0, 5.74, 7.97], [2.0, 8.49, 7.97], [4.0, 9.96, 8.93], [2.0, 7.12, 10.19], [4.01, 5.69, 11.28], [0.0, 8.54, 11.28], [2.0, 9.96, 12.45], [0.0, 7.12, 13.61], [2.0, 5.66, 14.79], [2.0, 8.53, 14.77], [4.0, 9.96, 15.81], [2.01, 7.08, 17.04], [0.01, 5.89, 18.33], [2.01, 7.96, 19.5], [4.0, 9.96, 19.06], [0.0, 9.97, 31.67], [2.01, 0.48, 31.67], [2.01, 9.97, 29.66], [0.0, 0.48, 29.59], [2.0, 0.48, 27.54], [0.0, 9.97, 27.52], [0.0, 0.46, 25.42], [2.0, 9.97, 25.4], [0.0, 9.97, 23.23], [2.0, 0.47, 23.3], [2.01, 2.46, 21.19], [0.0, 0.64, 21.07], [0.0, 6.18, 31.67], [2.01, 8.07, 31.67], [2.01, 6.17, 29.66], [0.0, 8.07, 29.59], [2.0, 8.07, 27.54], [0.0, 6.17, 27.52], [0.0, 8.09, 25.42], [2.0, 6.2, 25.44], [0.0, 6.24, 23.35], [2.0, 8.08, 23.3], [2.0, 9.97, 21.15], [0.0, 7.91, 21.07], [0.0, 2.38, 31.67], [2.01, 4.28, 31.67], [2.01, 2.38, 29.66], [0.0, 4.28, 29.59], [2.0, 4.28, 27.54], [0.0, 2.38, 27.52], [0.0, 4.28, 25.42], [2.0, 2.35, 25.44], [0.0, 2.31, 23.35], [2.0, 4.28, 23.38], [2.01, 6.09, 21.19], [0.0, 4.28, 21.49]], "relaxed_positions_A": [[4.0, 1.42, 6.73], [2.0, 0.05, 7.97], [2.0, 2.79, 7.97], [4.0, 4.27, 8.93], [2.0, 1.42, 10.19], [4.01, 11.38, 11.28], [0.0, 2.85, 11.28], [2.0, 4.27, 12.45], [0.0, 1.42, 13.61], [2.0, 0.0, 14.77], [2.0, 2.87, 14.75], [0.0, 4.27, 15.9], [2.0, 1.43, 17.06], [2.01, 0.4, 19.5], [0.0, 2.3, 19.36], [2.01, 4.27, 19.05], [4.0, 7.11, 6.73], [2.0, 5.74, 7.97], [2.0, 8.49, 7.97], [4.0, 9.96, 8.93], [2.0, 7.12, 10.19], [4.01, 5.69, 11.28], [0.0, 8.54, 11.28], [2.0, 9.96, 12.45], [0.0, 7.12, 13.61], [2.0, 5.67, 14.75], [2.0, 8.54, 14.77], [4.01, 9.96, 15.83], [2.0, 7.11, 17.06], [0.0, 6.25, 19.36], [2.01, 8.14, 19.5], [4.01, 9.97, 19.06], [0.0, 9.97, 31.73], [2.01, 0.48, 31.73], [2.01, 9.97, 29.73], [0.01, 0.48, 29.65], [2.01, 0.48, 27.6], [0.0, 9.96, 27.58], [0.0, 0.48, 25.49], [2.01, 9.97, 25.46], [0.0, 9.97, 23.35], [2.01, 0.5, 23.37], [2.01, 2.42, 21.18], [0.0, 0.56, 21.22], [0.0, 6.17, 31.73], [2.01, 8.07, 31.73], [2.01, 6.17, 29.73], [0.01, 8.07, 29.65], [2.01, 8.07, 27.6], [0.0, 6.17, 27.58], [0.0, 8.07, 25.49], [2.01, 6.17, 25.48], [0.0, 6.17, 23.38], [2.01, 8.04, 23.37], [2.01, 9.97, 21.3], [0.0, 7.98, 21.22], [0.0, 2.38, 31.73], [2.01, 4.27, 31.73], [2.01, 2.38, 29.73], [0.01, 4.28, 29.65], [2.01, 4.27, 27.6], [0.0, 2.37, 27.58], [0.0, 4.27, 25.48], [2.01, 2.38, 25.48], [0.0, 2.38, 23.38], [2.01, 4.27, 23.34], [2.01, 6.12, 21.18], [0.0, 4.27, 21.21]], "largest_force_eV_per_A": 0.033}, "notes_on_the_results": {"warnings": ["The interface has rearranged, moving an atom of Rh in RhTe by 2.4 Å. The work includes that, and another search could end elsewhere."]}, "run_times": ["structure search with the learned potential PET-MAD and D3 (68 atoms): 171 s on 16 vCPUs (AMD EPYC).", "r²SCAN+rVV10 relaxation of a slab in our DFT code, 5 runs (32 to 68 atoms): 25 to 206 s each on 16 vCPUs (AMD EPYC, Intel Xeon).", "r²SCAN+rVV10 single point of a slab in our DFT code, 5 runs (32 to 68 atoms): 17 to 294 s each on 16 vCPUs (AMD EPYC, Intel Xeon)."]}